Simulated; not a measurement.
{"series": "Competing phases: rutile TiO₂ with 2 Zn for Ti in 12 formula units, made neutral, in the lowest arrangement found, stress-free", "what_changes": "what makes it neutral", "about": "These values are gathered from the members' own records, and the series may have further members that aren't given here. A pair of members is compared in the methods that have both. The methods disagree on it if two put it in opposite orders, each by more than any stated margin, and it's otherwise too close to tell if one is within that margin. Signs are counted likewise. A percentage is null where the mean size is within the margin. Agreement between methods doesn't show that they're right.", "quantities": [{"quantity": "the anatase phase's energy over the rutile one's, in meV per formula unit", "methods_and_checks": ["DFT in VASP at 0 K, in small ordered cells, from structures that the learned potential PET-MAD proposed. Each functional has its own relaxations, but for HSE06, which is on the r²SCAN+rVV10 structures. Of the checks against measurements that bear on such cells, r²SCAN+rVV10 passed none and missed 1, as the members' records say. A doped cell is one arrangement in one shape of cell, either of which can decide the sign of a change. Every method here puts undoped anatase, brookite and α-PbO₂-type TiO₂ below rutile, though all three are measured to lie above it."], "members": [{"member": "4 Sb for Ti", "note": "As the cell repeats, its added Sb and Zn atoms form an endless network of sites under 4.7 Å apart.", "r²SCAN+rVV10": 128.2, "PBEsol": 62.7, "LDA": 103.9}, {"member": "4 Ta for Ti", "note": "As the cell repeats, its added Ta and Zn atoms form an endless network of sites under 4.7 Å apart.", "r²SCAN+rVV10": 39.5, "PBEsol": -22.3, "LDA": 9.0, "HSE06": -57.6}]}, {"quantity": "the α-PbO₂-type phase's energy over the rutile one's, in meV per formula unit", "methods_and_checks": ["DFT in VASP at 0 K, in small ordered cells, from structures that the learned potential PET-MAD proposed. Each functional has its own relaxations, but for HSE06, which is on the r²SCAN+rVV10 structures. Of the checks against measurements that bear on such cells, r²SCAN+rVV10 passed none and missed 1, as the members' records say. A doped cell is one arrangement in one shape of cell, either of which can decide the sign of a change. Every method here puts undoped anatase, brookite and α-PbO₂-type TiO₂ below rutile, though all three are measured to lie above it."], "members": [{"member": "4 Sb for Ti", "note": "As the cell repeats, its added Sb and Zn atoms form an endless network of sites under 4.7 Å apart.", "r²SCAN+rVV10": -2.1, "PBEsol": 2.0, "LDA": -3.2}, {"member": "4 Ta for Ti", "note": "As the cell repeats, its added Ta and Zn atoms form an endless network of sites under 4.7 Å apart.", "r²SCAN+rVV10": -19.6, "PBEsol": -14.4, "LDA": -20.7, "HSE06": -6.5}]}]}